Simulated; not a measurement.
{"formula": "Y5ScN6", "space_group": "C2/m", "property": "Seebeck coefficient against doping and temperature", "of": {"carriers": "electrons"}, "method": {"name": "Boltzmann equation at a constant relaxation time, on HSE06's bands with spin–orbit coupling, as our own script fitted them to its levels and r²SCAN's", "program": "The DFT code and BoltzTraP2 26.3.1", "known_error": "In our tests on 16 doped crystals with gaps under 1 eV in r²SCAN, it missed 66 measured coefficients by 20 μV/K in the median, and nine in ten by under 70."}, "notes": ["BoltzTraP2 interpolated the bands from 541 k-points that symmetry leaves distinct, and misses further points near the edges by about 1 meV.", "Each mass is that of one parabolic band with as many electrons and the same conductivity or Seebeck coefficient. Those are of the electrons alone, and count the undoped crystal's own among them.", "The values without an axis are for grains of all orientations side by side. In so low a symmetry the axes are the conductivity's principal ones, which are found anew at each doping and temperature.", "While one sign of carrier conducts, the coefficient depends on how the relaxation time changes with energy, and not on its length. The second set of values has scattering in proportion to the density of states, which in doped crystals missed measurements by more, nearly always falling short, and sometimes had the wrong sign.", "The highest power factor is sought among the dopings of 10¹⁷ to 10²¹ per cm³ that give the coefficient the carriers' own sign, and leave the Fermi level within 0.5 eV of the gap.", "Doping only moves the Fermi level in the static crystal's bands, which is crude at 10²¹ per cm³. Phonon drag and polarons are left out, and whether the crystal can be so doped or so heated isn't calculated."], "caution": "Some of these results are doubtful; see the notes after them.", "values": {"net_doping_per_cm3": [1e+18, 1e+19, 1e+20, 1e+21], "seebeck_coefficient_microvolt_per_K": {"300 K": [-444, -251, -90, -21], "600 K": [-535, -338, -156, -42], "900 K": [-576, -391, -202, -63]}, "seebeck_coefficient_with_scattering_by_density_of_states_microvolt_per_K": {"300 K": [-392, -204, -60, -11], "600 K": [-484, -288, -114, -20], "900 K": [-530, -340, -155, -32]}, "seebeck_coefficient_by_axis_microvolt_per_K": {"best conducting": {"300 K": [-443, -250, -90, -23], "600 K": [-534, -338, -156, -44], "900 K": [-576, -391, -203, -67]}, "second": {"300 K": [-443, -250, -90, -23], "600 K": [-534, -338, -156, -45], "900 K": [-575, -390, -202, -62]}, "third": {"300 K": [-447, -252, -91, -17], "600 K": [-536, -340, -157, -38], "900 K": [-576, -392, -203, -58]}}, "conductivity_over_relaxation_time_1e18_per_ohm_m_s": {"300 K": [0.11, 1.1, 11, 86], "600 K": [0.11, 1.1, 10, 85], "900 K": [0.11, 1.0, 10, 84]}, "conductivity_over_relaxation_time_by_axis_1e18_per_ohm_m_s": {"best conducting": {"300 K": [0.12, 1.1, 11, 88], "600 K": [0.11, 1.1, 10, 87], "900 K": [0.11, 1.0, 10, 86]}, "second": {"300 K": [0.11, 1.1, 11, 87], "600 K": [0.11, 1.1, 10, 87], "900 K": [0.11, 1.0, 10, 85]}, "third": {"300 K": [0.11, 1.1, 11, 84], "600 K": [0.11, 1.1, 10, 83], "900 K": [0.1, 1.0, 10, 81]}}, "undoped_seebeck_coefficient_microvolt_per_K": {"600 K": -359, "900 K": -242}, "undoped_seebeck_coefficient_with_scattering_by_density_of_states_microvolt_per_K": {"600 K": -599, "900 K": -444}, "undoped_seebeck_coefficient_by_axis_microvolt_per_K": {"best conducting": {"600 K": -339, "900 K": -231}, "second": {"600 K": -369, "900 K": -245}, "third": {"600 K": -369, "900 K": -250}}, "undoped_conductivity_over_relaxation_time_1e18_per_ohm_m_s": {"600 K": 0.00034, "900 K": 0.019}, "undoped_conductivity_over_relaxation_time_by_axis_1e18_per_ohm_m_s": {"best conducting": {"600 K": 0.00034, "900 K": 0.019}, "second": {"600 K": 0.00034, "900 K": 0.019}, "third": {"600 K": 0.00034, "900 K": 0.019}}, "undoped_carriers_of_each_sign_per_cm3": {"600 K": 2200000000000000.0, "900 K": 1.3e+17}, "fermi_level_above_the_conduction_band_bottom_eV": {"300 K": [-0.07, 0.0, 0.11, 0.47], "600 K": [-0.19, -0.07, 0.09, 0.46], "900 K": [-0.34, -0.16, 0.05, 0.45]}, "conductivity_mass_in_electron_masses": {"300 K": [0.25, 0.25, 0.26, 0.33], "600 K": [0.26, 0.26, 0.27, 0.33], "900 K": [0.27, 0.27, 0.28, 0.34]}, "seebeck_mass_in_electron_masses": {"300 K": [0.68, 0.68, 0.69, 0.7], "600 K": [0.69, 0.69, 0.7, 0.71], "900 K": [0.7, 0.7, 0.7, 0.71]}, "highest_power_factor_over_relaxation_time_1e10_W_per_m_K2_s": {"300 K": 9.5, "600 K": 26, "900 K": 46}, "doping_at_that_power_factor_per_cm3": {"300 K": 5e+19, "600 K": 1e+20, "900 K": 2e+20}, "seebeck_coefficient_at_that_power_factor_microvolt_per_K": {"300 K": -136, "600 K": -133, "900 K": -139}, "gap_of_these_bands_eV": 1.05}, "structure": {"cell": {"a": 5.923, "b": 10.26, "c": 5.92, "beta": 109.47}, "sites": [["Y", "2a", 0, 0, 0], ["Y", "4g", 0, 0.335, 0], ["Y", "4h", 0, 0.1669, 0.5], ["Sc", "2d", 0, 0.5, 0.5], ["N", "4i", 0.2568, 0, 0.7452], ["N", "8j", 0.2443, 0.3375, 0.7455]], "relaxed_in": "r²SCAN", "starting_structure": "a calculated one from the Alexandria database"}, "ground_state": {"method": "r²SCAN", "program": "dft", "energy_above_hull_meV_per_atom": 35, "magnetic_order": "none"}, "notes_on_the_results": {"notes": ["The bands are r²SCAN's, corrected by a fit to HSE06's own levels at 44 k-points. Near the edges the fit misses a point that is left out of it by about 2 meV, on average.", "The bands have a gap of 1.05 eV, against a gap of 0.52 eV in r²SCAN with spin–orbit coupling.", "Within 0.3 eV of their bottom, the conduction bands have minima at the zone-boundary point k = (0, 1, 0) (one valley) and at the zone-boundary point k = (0.5, 0.5, −0.5) (2 valleys). Here k is in the reciprocal axes of the conventional cell. Valleys with a barrier of under 15 meV between them count as one.", "The undoped crystal's own electrons and holes change the coefficient by 10 μV/K or more up to 10¹⁸ per cm³ at 900 K, and the second set's often at heavier doping and lower temperature too. Those values hang on the gap, and on giving electrons and holes the same relaxation time.", "The undoped values hang on the gap, and the coefficient above all on the assumption that electrons and holes have the same relaxation time. At 600 K they hold only for a perfect crystal, since a real one's defects can outnumber so few carriers. At 300 K the gap is too wide for the sums to give them.", "The remaining notes are on the crystal's structure and ground state.", "At its size, the gap in r²SCAN is typically 20 to 40% too narrow, by our tests, and can be under half the real one."]}, "run_times": {"this_property": ["r²SCAN+SOC single point with band energies, 7 runs (12 atoms, 5×5×5 k-mesh): from 13 s (bands at 4 k-points) to 34 s (bands at 123 k-points) on 16 vCPUs (AMD EPYC), summing to 2.9 min.", "Gaussian-process model of a hybrid's correction to the bands, 3 runs: 1 to 2 s each on 4 vCPUs (AMD EPYC), summing to 5 s.", "HSE06+SOC single point with band energies, 2 runs (12 atoms, 3×3×3 k-mesh, light settings): 73 s (bands at 15 k-points) and 93 s (bands at 19 k-points) on 16 vCPUs (AMD EPYC).", "BoltzTraP2, band interpolation and Boltzmann transport (12 atoms, 9 bands, 541 irreducible k-points): 7 s on 4 vCPUs (AMD EPYC).", "BoltzTraP2, band interpolation and search for valleys (12 atoms, 9 bands, 541 irreducible k-points): 5 s on 4 vCPUs (AMD EPYC).", "Together these used 92 vCPU-minutes."]}}